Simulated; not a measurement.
{"formula": "YMnCoSi2", "space_group": "I-4m2", "property": "orbital make-up of the electronic states", "method": {"name": "r²SCAN, with Löwdin's projections of the states", "program": "our DFT code", "known_error": "In our tests on 61 crystals, our DFT code and VASP agreed within 0.05 eV on a centre and 1 point on a share nine times in ten, but another choice of orbitals often changes a share by 10 to 60% of itself, and typically moves a centre by 0.1 eV, or by 0.3 for an early metal's d and 0.7 for a metal's p."}, "notes": ["Our DFT code projects the states on free atoms' orbitals, made orthogonal by Löwdin's method, and our own script averages over energy, so counts and shares are approximate.", "A shell's centre is the mean energy of the middle 80% of its filled states, over all its element's atoms, and its marks are the means around their 10% and 90% points. Its count includes its share of the bonds, so a formally empty shell has one too.", "Energies are from the Fermi level, and states are counted down to −12 eV, or −17 for Y 4d and Si 3p. A shell may have gaps between its marks, so its centre is a mean and needn't be a level. Weight in a distant band can pull a mark far out, and the centre too.", "Densities of states are of both spins, and are converged to about 5%, except beside narrow peaks and in dips. Those at the Fermi level are averaged over about 0.1 eV, so beside a steep edge they take in its tail.", "The rest of the states lies in shells that aren't named, such as most elements' outer s, or in no orbital, as between the atoms. Most metals' empty p shells aren't projected on, so their neighbours' counts and shares take in part of that weight.", "The d shell of Y is wide enough to take in part of the neighbours' states, so its weight in the filled states and at the Fermi level can be too high.", "The remaining notes are on the crystal's structure and ground state.", "r²SCAN puts the magnetic metals Cr, Fe and Co too low in energy beside many of their compounds, so one that has been made can seem unstable, most of all where that element is among its competing phases.", "r²SCAN can give a metal moments that are too large, or that the real one lacks, and can choose the wrong order."], "caution": "The crystal's structure or ground state is in some doubt; see the notes after the results.", "structure": {"cell": {"a": 3.889, "c": 10.178}, "sites": [["Y", "2a", 0, 0, 0], ["Mn", "2c", 0, 0.5, 0.25], ["Co", "2d", 0, 0.5, 0.75], ["Si", "4e", 0, 0, 0.3813]], "relaxed_in": "r²SCAN", "starting_structure": "a calculated one from the Open Quantum Materials Database"}, "values": {"filled_shells": {"Y 4d": {"electrons_per_atom": 2.3, "centre_eV": -2.91, "lower_mark_eV": -8.1, "upper_mark_eV": -0.5}, "Mn 3d": {"electrons_per_atom": 5.8, "centre_eV": -2.93, "lower_mark_eV": -4.7, "upper_mark_eV": -1.1}, "Co 3d": {"electrons_per_atom": 8.0, "centre_eV": -1.97, "lower_mark_eV": -3.6, "upper_mark_eV": -0.8}, "Si 3p": {"electrons_per_atom": 3.1, "centre_eV": -3.57, "lower_mark_eV": -6.3, "upper_mark_eV": -1.4}}, "states_at_the_fermi_level_per_eV_per_atom": 0.52, "mean_states_per_eV_per_atom_in_ranges_from_the_fermi_level": {"−1.5 to 0 eV": 0.67, "−0.3 to 0 eV": 0.42, "0 to 0.3 eV": 0.48, "0 to 1.5 eV": 0.64}, "shares_at_the_fermi_level_percent": {"Co 3d": 40, "Mn 3d": 21, "Si 3p": 18, "Y 4d": 16, "the rest": 6}, "states_at_the_fermi_level_per_eV_per_atom_of_its_element": {"Y 4d": 0.41, "Mn 3d": 0.54, "Co 3d": 1.04, "Si 3p": 0.24}}, "ground_state": {"method": "r²SCAN", "program": "our DFT code", "energy_above_hull_meV_per_atom": 22, "magnetic_order": "ferromagnetic", "kind_of_order_is_decided_in_this_method": false}, "notes_on_the_results": {"notes": ["Within 1.5 eV of the Fermi level the density of states, per eV and atom and averaged over about 0.1 eV, is highest (1.12) at the lower end of that range. Within 1.5 eV of the Fermi level it is lowest (0.35) at −0.35 eV.", "The remaining notes are on the crystal's structure and ground state.", "The magnetic order is undecided, since the lowest states are too close to rank with confidence."]}, "run_times": {"this_property": ["Our DFT code, r²SCAN single point with density of states (5 atoms, 10×10×10 k-mesh, 18×18×18 k-mesh for the density of states, spin-polarised): 22 s on 16 vCPUs (AMD EPYC)."]}}